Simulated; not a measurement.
{"formula": "MoB3", "space_group": "R-3m", "property": "orbital make-up of the electronic states", "method": {"name": "r²SCAN, with Löwdin's projections of the states", "program": "our DFT code", "known_error": "In our tests on 61 crystals, our DFT code and VASP agreed within 0.05 eV on a centre and 1 point on a share nine times in ten, but another choice of orbitals often changes a share by 10 to 60% of itself, and typically moves a centre by 0.1 eV, or by 0.3 for an early metal's d and 0.7 for a metal's p."}, "notes": ["Our DFT code projects the states on free atoms' orbitals, made orthogonal by Löwdin's method, and our own script averages over energy, so counts and shares are approximate.", "A shell's centre is the mean energy of the middle 80% of its filled states, over all its element's atoms, and its marks are the means around their 10% and 90% points. Its count includes its share of the bonds, so a formally empty shell has one too.", "Energies are from the Fermi level, and states are counted down to −17 eV. A shell may have gaps between its marks, so its centre is a mean and needn't be a level. Weight in a distant band can pull a mark far out, and the centre too.", "Densities of states are of both spins, and are converged to about 5%, except beside narrow peaks and in dips. Those at the Fermi level are averaged over about 0.1 eV, so beside a steep edge they take in its tail.", "The rest of the states lies in shells that aren't named, such as most elements' outer s, or in no orbital, as between the atoms. Most metals' empty p shells aren't projected on, so their neighbours' counts and shares take in part of that weight."], "structure": {"cell": {"a": 5.205, "c": 9.353}, "sites": [["Mo", "6c", 0, 0, 0.1647], ["B", "18f", 0.3349, 0, 0]], "relaxed_in": "r²SCAN", "starting_structure": "a calculated one from the Materials Project"}, "values": {"filled_shells": {"Mo 4d": {"electrons_per_atom": 4.9, "centre_eV": -4.31, "lower_mark_eV": -9.2, "upper_mark_eV": -1.6}, "B 2p": {"electrons_per_atom": 2.4, "centre_eV": -5.15, "lower_mark_eV": -10.0, "upper_mark_eV": -1.7}}, "states_at_the_fermi_level_per_eV_per_atom": 0.11, "mean_states_per_eV_per_atom_in_ranges_from_the_fermi_level": {"−1.5 to 0 eV": 0.15, "−0.3 to 0 eV": 0.087, "0 to 0.3 eV": 0.14, "0 to 1.5 eV": 0.36}, "shares_at_the_fermi_level_percent": {"Mo 4d": 50, "B 2p": 46, "the rest": 4}, "states_at_the_fermi_level_per_eV_per_atom_of_its_element": {"Mo 4d": 0.21, "B 2p": 0.064}}, "ground_state": {"method": "r²SCAN", "program": "our DFT code", "energy_above_hull_meV_per_atom": 2, "magnetic_order": "none"}, "notes_on_the_results": {"notes": ["Within 1.5 eV of the Fermi level the density of states, per eV and atom and averaged over about 0.1 eV, is highest (0.73) at +1.10 eV. Within 1.5 eV of the Fermi level it is lowest (0.083) at −0.15 eV."]}, "run_times": {"this_property": ["Our DFT code, r²SCAN single point with density of states (8 atoms, 9×9×9 k-mesh, 16×16×16 k-mesh for the density of states): 6 s on 16 vCPUs (AMD EPYC)."]}}